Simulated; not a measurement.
{"fragment": "SiBr2Cl", "formula": "SiBr2Cl", "face": "tetragonal MoSi₂(110)", "about": "Part of a network of reactions for the thermal atomic layer deposition of MoSi2 on itself. The slab was cut from the crystal at rev-vdW-DF2's lattice (a = 3.215, c = 7.867 Å), and is 6.8 Å thick, with its lowest 50% of atoms held and Mo and Si outermost. In rev-vdW-DF2 its surface energy is 8% above that of the lowest face that was tried, (112), at chemical potentials midway between those of the film's equilibria with its two neighbouring solids. In rev-vdW-DF2's tests of this slab with Cl, CO and an adatom, a finer k-mesh than the energies' moved an energy of adsorption by up to 0.005 eV (0.2%), a wider cell (where the site was the same) by 0.007 eV (0.3%), and more held layers by 0.04 eV (2.1%), where the percentages are of those energies' mean size. The film is taken to be this form of the crystal, though it may grow in another, or be amorphous.", "method": "Plane-wave PAW DFT. rev-vdW-DF2 made the structures and vibrations, from starts that learned potentials proposed, and r²SCAN+rVV10, optB88-vdW and RPBE are single points on those structures. optB88-vdW is close kin to rev-vdW-DF2, so their agreement shows little, and RPBE has no dispersion, so it binds large fragments too weakly. A star marks what is adsorbed. Each fragment is alone in its cell on a clean face, where a film that grows is crowded and rough. Energies are electronic, with no zero-point energy unless they say so. The slab is Mo28Si56, with its lowest 42 atoms held, in a cell of 1.25 nm² by 25 Å, with a dipole correction. Its k-mesh is 2×2 shifted for structures and 3×3 for energies, which are extrapolated from a Gaussian smearing of 0.2 eV. Each energy had a search for lower electronic states. rev-vdW-DF2's also tested for a magnet, and the other methods have spin only where it found one. Free molecules and solids were relaxed in rev-vdW-DF2 too, in cells and meshes of their own, and each method has one cutoff for them and the slab. Atoms count as bonded within 1.22 times the sum of their covalent radii plus 0.1 Å, and hollows of different stacking aren't told apart. Wavenumbers are with the slab held still, so by the reduced mass the stretch of a bond to one of its atoms is too low, by up to about half where that atom is much the lighter.", "search": "The learned potential PET-MAD relaxed 112 starts, which were made by docking it at random sites. It then tried 64 changes to the lowest. Another learned potential relaxed 144 more starts. DFT relaxed 5 of the proposed structures.", "known_errors": ["Against 9 binding energies of H, O and small molecules on Ru, Rh and Ir, derived from measurements, the mean absolute error was 0.33 eV (29% of the mean size) in rev-vdW-DF2, 0.49 (43%) in r²SCAN+rVV10, 0.33 (29%) in optB88-vdW and 0.29 (25%) in RPBE. In rev-vdW-DF2, all of them were too strong. RPBE's error is mostly that of NH₃ and two alkanes, which it binds too weakly or not at all. In rev-vdW-DF2, 7 differences between them of over 0.2 eV (0.61 on average) were 25% off, and 100% had the right sign. So rev-vdW-DF2 missed our pass mark (0.2 eV and 25%, with differences under 50% off and 85% right in sign). Trends between faces are barely tested. No measured case had a halogen, a precursor or a large ligand, or was on Mo or a compound.", "A random 75 early fragments were searched again, about three times as hard and from another seed. In rev-vdW-DF2 that found a state over 0.1 eV lower (3% of a mean formation energy) in 6 of them, by at most 0.8 eV. The larger ones among them had had about 50 to 65 starts on PET-MAD, where later ones have 112."], "first_starts_that_became_something_else_on_PET-MAD": {"SiBrCl* + Br*": 6, "SiCl* + 2 Br*": 3, "SiBr2* + Cl*": 2}, "formation_energy_eV": {"reaction": "HCl(g) + SiH4(g) + 2 HBr(g) → SiBr2Cl* + 3.5 H2(g)", "rev-vdW-DF2": -4.46, "r²SCAN+rVV10": -4.41, "optB88-vdW": -4.49, "RPBE": -2.98, "range": "1.51 eV, 37% of their mean size (0.08 eV without RPBE)", "signs": "agree"}, "in_rev-vdW-DF2": {"bonded": "Si to 1 Mo and 1 Si; Br to 1 Mo (×2)", "bonds_to_the_slab_Å": {"Si2–Mo(s)": [2.48], "Si2–Si(s)": [2.76], "Br3–Mo(s)": [2.74], "Br4–Mo(s)": [2.75]}, "own_bonds_Å": {"Cl1–Si2": 2.08, "Si2–Br3": 2.56, "Si2–Br4": 2.59}, "bader_charge_e": -0.6, "bader_charges_e": {"Cl1": -0.72, "Si2": 1.11, "Br3": -0.5, "Br4": -0.49}, "work_function_eV": {"clean": 4.45, "with_it": 4.92}, "d_band_centre_of_the_bonded_atoms_when_clean_eV": -0.11, "largest_move_of_a_slab_atom_Å": 0.23, "wavenumbers_cm-1": "47 56 60 85 102 116 121 126 160 187 243 510", "poses_and_their_eV_above_it_on_the_structures_mesh": [["Si to 1 Mo and 1 Si; Br to 1 Mo (×2)", 0.0], ["Si to 1 Mo and 1 Si; Br to 1 Mo (×2)", 0.04], ["Cl to 1 Mo; Si to 1 Mo and 1 Si; Br to 1 Mo", 0.2], ["Si to 1 Mo; Br to 1 Mo", 0.22]], "structure_Å": "Cl1 0.00 0.00 4.12; Si2 -0.46 -0.54 2.16; Br3 -0.29 -3.07 2.53; Br4 -3.02 -0.77 2.53; Si(s) -1.45 -1.55 -0.21; Mo(s) 0.23 0.38 -0.03; Mo(s) -0.53 -3.93 -0.05; Mo(s) -3.93 -0.99 -0.05"}, "run_times": ["a search for a fragment's poses with the learned potential PET-MAD (88 atoms): 339 s on 16 vCPUs (AMD EPYC).", "relaxations with a learned potential, and not DFT (88 atoms): 15 s on one shared H100.", "rev-vdW-DF2 relaxation of a slab, 6 runs (84 to 88 atoms): 23 to 109 s each on 16 vCPUs (AMD EPYC, Intel Xeon).", "rev-vdW-DF2 single point on a slab, with a search for lower electronic states, 3 runs (84 to 88 atoms): 23 to 313 s each on 16 vCPUs (AMD EPYC).", "r²SCAN+rVV10 single point on a slab, with a search for lower electronic states, 2 runs (84 to 88 atoms): 89 to 139 s each on 16 vCPUs (AMD EPYC).", "optB88-vdW single point on a slab, with a search for lower electronic states, 2 runs (84 to 88 atoms): 34 to 36 s each on 16 vCPUs (AMD EPYC).", "RPBE single point on a slab, with a search for lower electronic states, 2 runs (84 to 88 atoms): 37 to 38 s each on 16 vCPUs (AMD EPYC).", "rev-vdW-DF2 force constants of an adsorbate by finite differences in the DFT code (88 atoms): 255 s on 16 vCPUs (AMD EPYC)."]}